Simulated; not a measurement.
{"material": "monolayer GaTe on MoSi₂(110)", "family": "contacts to monolayer semiconductors", "design": {"channel": "GaTe", "contact": "MoSi2", "face": null}, "system": "monolayer GaTe on MoSi₂(110)", "channel": "GaTe", "contact": "MoSi₂", "contact_structure": "C11b", "contact_face": "(110)", "method": "One unstrained sheet on a slab of the contact, relaxed in r²SCAN+rVV10 by our DFT code, with 0.1 eV of Gaussian smearing, from a structure that the learned potential PET-MAD had chosen and relaxed. The free sheet's HSE06 band edges, with spin–orbit shifts from r²SCAN in VASP, are placed by the electrostatic potential at the sheet's innermost atoms. The values are the cells' weighted mean.", "check_against_measurements": {"summary": "Against published spectra of 18 monolayers on clean conductors (such as those of Bruix et al.), hole barriers were 0.20 eV off (root mean square, and 0.64 at worst), and the change from one channel to another 0.13 eV off, while three monolayer transistors' electron barriers (Xing et al. and Liu et al.) were 0.16 to 0.63 eV under the calculated ones. The change from one contact to another is much less sure: in those spectra it was 0.23 eV off, no better than predicting no change (0.20), and in devices, mostly of thicker flakes that were calculated as one sheet, it was 0.34 eV off against 0.42, a gain that rests on one laboratory's series, with only 5 of 14 large calculated changes measured at half their size or more. One more measured contact gave no result, as its relaxation didn't settle. A later comparison, with one spectrum each of MoSSe, WSSe, PtTe₂, phosphorene, arsenene and PbI₂ (such as that of Sakano et al.), was worse: their hole barriers were 0.38 eV off (0.73 for phosphorene), and a change of channel 0.41 eV, against 0.73 for predicting none. Beyond those, only the dichalcogenides of Mo and W, PtSe₂, InSe and GaSe were compared. The other properties, the metallic compounds and most of the other contacts weren't.", "properties": {"electron barrier": {"bar": "missed, with an error of 0.23 eV in a change of contact in spectra, against 0.20 for predicting no change, though it met the bar in devices and, over all the spectra, for a change of channel", "least_change_taken_as_resolved": "0.45 eV"}, "hole barrier": {"bar": "missed, with an error of 0.23 eV in a change of contact in spectra, against 0.20 for predicting no change, though it met the bar in devices and, over all the spectra, for a change of channel", "least_change_taken_as_resolved": "0.45 eV"}}, "failed": {"a barrier's change between two contacts, against spectra": "an error in a change of 0.23 eV, against a bar of 0.40 and 0.20 for predicting no change, though it beat that against devices"}}, "limits": "This is an ideal, clean and static contact to an undoped sheet, unlike a metal that is evaporated straight onto one. The free sheet's edges are moved rigidly, which leaves out the contact's screening of the gap and the mixing of their states. Barriers read from transistors can be far lower. Only pure Fe, Co and Ni have spin, and no charge density wave is looked for, though a contact's free top layer can relax into one. The sheet can shift one thin slab's work function by up to about 0.3 eV.", "caution": "Some of these results are doubtful; see the notes after them.", "definitions": "The electron barrier is the sheet's conduction edge less the Fermi level, and the hole barrier the Fermi level less its valence edge. The spacing is between the two facing planes of atoms. The work of separation parts the two without letting either relax.", "free_sheet": {"structure": "GaSe type", "lattice_A": [4.064, 4.064], "ionisation_energy_eV": 5.626, "electron_affinity_eV": 3.504}, "values": {"electron_barrier_eV": 0.438, "hole_barrier_eV": 1.685, "work_function_of_slab_underside_eV": 4.152, "vacuum_level_change_on_adding_sheet_eV": -0.196, "rigid_work_of_separation_J_per_m2": 0.787, "spacing_between_outer_planes_A": 2.786}, "cells": [{"contact_thickness": "4 planes", "contact_strains": [0.0219, 0.0194], "area_A2": 128.72, "weight": 0.5, "values": {"electron_barrier_eV": 0.449, "hole_barrier_eV": 1.674, "work_function_of_slab_underside_eV": 4.165, "vacuum_level_change_on_adding_sheet_eV": -0.197, "rigid_work_of_separation_J_per_m2": 0.771, "spacing_between_outer_planes_A": 2.791}, "largest_force_eV_per_A": 0.033, "structure_from_learned_potential": {"cell_A": [[12.192, 0.0, 0.0], [-6.096, 10.558, 0.0], [0.0, 0.0, 28.528]], "symbols": ["Ga", "Ga", "Te", "Te", "Ga", "Ga", "Te", "Te", "Ga", "Ga", "Te", "Te", "Ga", "Ga", "Te", "Te", "Ga", "Ga", "Te", "Te", "Ga", "Ga", "Te", "Te", "Ga", "Ga", "Te", "Te", "Ga", "Ga", "Te", "Te", "Ga", "Ga", "Te", "Te", "Mo", "Mo", "Mo", "Mo", "Mo", "Mo", "Mo", "Si", "Si", "Si", "Si", "Si", "Si", "Si", "Si", "Si", "Si", "Si", "Si", "Si", "Si", "Mo", "Mo", "Mo", "Mo", "Mo", "Mo", "Mo", "Si", "Si", "Si", "Si", "Si", "Si", "Si", "Si", "Si", "Si", "Si", "Si", "Si", "Si", "Mo", "Mo", "Mo", "Mo", "Mo", "Mo", "Mo", "Si", "Si", "Si", "Si", "Si", "Si", "Si", "Si", "Si", "Si", "Si", "Si", "Si", "Si", "Mo", "Mo", "Mo", "Mo", "Mo", "Mo", "Mo", "Si", "Si", "Si", "Si", "Si", "Si", "Si", "Si", "Si", "Si", "Si", "Si", "Si", "Si"], "positions_A": [[10.088, 1.122, 20.134], [10.042, 1.039, 17.68], [10.062, 3.432, 21.522], [9.889, 3.388, 16.437], [8.15, 4.784, 20.244], [8.118, 4.801, 17.822], [8.203, 7.123, 21.514], [8.439, 7.141, 16.432], [6.187, 8.188, 20.126], [6.279, 8.176, 17.67], [6.097, 10.564, 21.354], [6.104, 10.562, 16.442], [14.215, 1.27, 20.139], [14.172, 1.344, 17.685], [14.128, 3.546, 21.528], [14.002, 3.727, 16.457], [12.047, 4.641, 20.244], [11.92, 4.644, 17.816], [12.196, 7.04, 21.431], [12.201, 7.022, 16.693], [10.198, 8.37, 20.232], [10.278, 8.474, 17.801], [10.133, 10.689, 21.525], [10.204, 10.878, 16.455], [18.355, 1.13, 20.266], [18.395, 1.151, 17.848], [18.295, 3.534, 21.439], [18.289, 3.53, 16.683], [16.18, 4.673, 20.261], [16.182, 4.633, 17.844], [16.388, 7.013, 21.518], [16.51, 6.865, 16.454], [14.341, 8.117, 20.242], [14.393, 7.988, 17.818], [14.258, 10.464, 21.527], [14.16, 10.253, 16.462], [-0.001, -0.003, 13.68], [4.349, 1.455, 13.661], [0.917, 4.485, 13.657], [-2.659, 7.52, 13.662], [8.756, 3.031, 13.663], [5.177, 6.072, 13.664], [1.742, 9.097, 13.655], [6.913, 8.02, 13.637], [-0.867, 9.482, 13.691], [1.791, 1.958, 13.657], [-1.67, 5.048, 13.656], [9.608, 0.519, 13.633], [6.108, 3.483, 13.723], [2.565, 6.523, 13.658], [7.769, 5.513, 13.648], [-0.011, 7.076, 13.709], [-3.514, 10.041, 13.648], [-0.812, 2.54, 13.653], [4.304, 8.61, 13.676], [6.967, 1.076, 13.68], [3.535, 4.032, 13.649], [3.919, 9.804, 11.455], [2.177, 0.754, 11.455], [-1.306, 3.771, 11.455], [7.402, 6.787, 11.455], [6.531, 2.262, 11.455], [3.048, 5.279, 11.455], [-0.435, 8.296, 11.455], [4.794, 7.276, 11.479], [-3.043, 8.784, 11.479], [-0.43, 1.243, 11.479], [8.278, 4.259, 11.479], [1.311, 10.292, 11.479], [3.924, 2.751, 11.479], [0.44, 5.768, 11.479], [5.655, 4.791, 11.479], [-2.182, 6.299, 11.479], [6.526, 9.316, 11.479], [9.139, 1.774, 11.479], [2.172, 7.807, 11.479], [4.785, 0.266, 11.479], [1.301, 3.282, 11.479], [1.742, 9.05, 9.25], [0.0, 0.0, 9.25], [8.708, 3.017, 9.25], [5.225, 6.033, 9.25], [4.354, 1.508, 9.25], [0.871, 4.525, 9.25], [-2.612, 7.542, 9.25], [2.618, 6.522, 9.207], [6.972, 8.03, 9.207], [9.584, 0.488, 9.207], [6.101, 3.505, 9.207], [-0.866, 9.538, 9.207], [1.747, 1.997, 9.207], [-1.737, 5.013, 9.207], [3.478, 4.036, 9.207], [7.832, 5.545, 9.207], [4.349, 8.562, 9.207], [6.962, 1.02, 9.207], [-0.005, 7.053, 9.207], [-3.488, 10.07, 9.207], [-0.876, 2.528, 9.207], [-0.435, 8.296, 7.08], [3.919, 9.804, 7.08], [6.531, 2.262, 7.08], [3.048, 5.279, 7.08], [2.177, 0.754, 7.08], [-1.306, 3.771, 7.08], [7.402, 6.787, 7.08], [0.44, 5.768, 7.0], [4.794, 7.276, 7.0], [1.311, 10.292, 7.0], [3.924, 2.751, 7.0], [-3.043, 8.784, 7.0], [-0.43, 1.243, 7.0], [8.278, 4.259, 7.0], [1.301, 3.282, 7.0], [5.655, 4.791, 7.0], [2.172, 7.807, 7.0], [4.785, 0.266, 7.0], [-2.182, 6.299, 7.0], [6.526, 9.316, 7.0], [9.139, 1.774, 7.0]]}, "structure_after_dft": {"cell_A": [[12.192, 0.0, 0.0], [-6.096, 10.558, 0.0], [0.0, 0.0, 28.528]], "symbols": ["Ga", "Ga", "Te", "Te", "Ga", "Ga", "Te", "Te", "Ga", "Ga", "Te", "Te", "Ga", "Ga", "Te", "Te", "Ga", "Ga", "Te", "Te", "Ga", "Ga", "Te", "Te", "Ga", "Ga", "Te", "Te", "Ga", "Ga", "Te", "Te", "Ga", "Ga", "Te", "Te", "Mo", "Mo", "Mo", "Mo", "Mo", "Mo", "Mo", "Si", "Si", "Si", "Si", "Si", "Si", "Si", "Si", "Si", "Si", "Si", "Si", "Si", "Si", "Mo", "Mo", "Mo", "Mo", "Mo", "Mo", "Mo", "Si", "Si", "Si", "Si", "Si", "Si", "Si", "Si", "Si", "Si", "Si", "Si", "Si", "Si", "Mo", "Mo", "Mo", "Mo", "Mo", "Mo", "Mo", "Si", "Si", "Si", "Si", "Si", "Si", "Si", "Si", "Si", "Si", "Si", "Si", "Si", "Si", "Mo", "Mo", "Mo", "Mo", "Mo", "Mo", "Mo", "Si", "Si", "Si", "Si", "Si", "Si", "Si", "Si", "Si", "Si", "Si", "Si", "Si", "Si"], "positions_A": [[10.076, 1.119, 20.121], [10.013, 1.01, 17.667], [10.042, 3.429, 21.491], [9.779, 3.342, 16.385], [8.134, 4.796, 20.23], [8.107, 4.851, 17.796], [8.23, 7.147, 21.465], [8.501, 7.191, 16.403], [6.211, 8.204, 20.104], [6.318, 8.184, 17.648], [6.089, 10.572, 21.324], [6.088, 10.57, 16.45], [14.201, 1.281, 20.128], [14.132, 1.372, 17.676], [14.112, 3.559, 21.49], [13.937, 3.759, 16.435], [12.019, 4.636, 20.21], [11.815, 4.62, 17.77], [12.199, 7.035, 21.384], [12.203, 7.014, 16.679], [10.233, 8.396, 20.193], [10.322, 8.55, 17.754], [10.129, 10.709, 21.481], [10.182, 10.977, 16.418], [18.343, 1.174, 20.24], [18.397, 1.158, 17.812], [18.281, 3.559, 21.428], [18.267, 3.562, 16.682], [16.17, 4.683, 20.241], [16.13, 4.636, 17.811], [16.398, 7.034, 21.462], [16.578, 6.846, 16.405], [14.335, 8.116, 20.201], [14.432, 7.948, 17.766], [14.233, 10.467, 21.475], [14.13, 10.22, 16.436], [0.0, 0.002, 13.678], [4.342, 1.435, 13.68], [0.935, 4.48, 13.67], [-2.684, 7.511, 13.672], [8.777, 3.038, 13.682], [5.162, 6.08, 13.676], [1.746, 9.126, 13.666], [6.901, 8.009, 13.65], [-0.897, 9.47, 13.701], [1.793, 1.956, 13.674], [-1.634, 5.052, 13.668], [9.602, 0.514, 13.649], [6.116, 3.437, 13.834], [2.552, 6.538, 13.663], [7.732, 5.51, 13.665], [-0.024, 7.118, 13.825], [-3.524, 10.035, 13.659], [-0.801, 2.543, 13.654], [4.297, 8.61, 13.682], [6.986, 1.084, 13.698], [3.543, 4.02, 13.661], [3.919, 9.804, 11.463], [2.177, 0.754, 11.463], [-1.306, 3.771, 11.463], [7.402, 6.787, 11.463], [6.531, 2.262, 11.463], [3.048, 5.279, 11.463], [-0.435, 8.296, 11.463], [4.794, 7.276, 11.492], [-3.043, 8.784, 11.492], [-0.43, 1.243, 11.492], [8.278, 4.259, 11.492], [1.311, 10.292, 11.492], [3.924, 2.751, 11.492], [0.44, 5.768, 11.492], [5.655, 4.791, 11.492], [-2.182, 6.299, 11.492], [6.526, 9.316, 11.492], [9.139, 1.774, 11.492], [2.172, 7.807, 11.492], [4.785, 0.266, 11.492], [1.301, 3.282, 11.492], [1.742, 9.05, 9.247], [0.0, 0.0, 9.247], [8.708, 3.017, 9.247], [5.225, 6.033, 9.247], [4.354, 1.508, 9.247], [0.871, 4.525, 9.247], [-2.612, 7.542, 9.247], [2.618, 6.522, 9.211], [6.972, 8.03, 9.211], [9.584, 0.488, 9.211], [6.101, 3.505, 9.211], [-0.866, 9.538, 9.211], [1.747, 1.997, 9.211], [-1.737, 5.013, 9.211], [3.478, 4.036, 9.211], [7.832, 5.545, 9.211], [4.349, 8.562, 9.211], [6.962, 1.02, 9.211], [-0.005, 7.053, 9.211], [-3.488, 10.07, 9.211], [-0.876, 2.528, 9.211], [-0.435, 8.296, 7.076], [3.919, 9.804, 7.076], [6.531, 2.262, 7.076], [3.048, 5.279, 7.076], [2.177, 0.754, 7.076], [-1.306, 3.771, 7.076], [7.402, 6.787, 7.076], [0.44, 5.768, 7.008], [4.794, 7.276, 7.008], [1.311, 10.292, 7.008], [3.924, 2.751, 7.008], [-3.043, 8.784, 7.008], [-0.43, 1.243, 7.008], [8.278, 4.259, 7.008], [1.301, 3.282, 7.008], [5.655, 4.791, 7.008], [2.172, 7.807, 7.008], [4.785, 0.266, 7.008], [-2.182, 6.299, 7.008], [6.526, 9.316, 7.008], [9.139, 1.774, 7.008]]}}, {"contact_thickness": "5 planes", "contact_strains": [0.0219, 0.0194], "area_A2": 128.72, "weight": 0.5, "values": {"electron_barrier_eV": 0.427, "hole_barrier_eV": 1.695, "work_function_of_slab_underside_eV": 4.138, "vacuum_level_change_on_adding_sheet_eV": -0.195, "rigid_work_of_separation_J_per_m2": 0.802, "spacing_between_outer_planes_A": 2.781}, "largest_force_eV_per_A": 0.024, "structure_from_learned_potential": {"cell_A": [[12.192, 0.0, 0.0], [-6.096, 10.558, 0.0], [0.0, 0.0, 30.783]], "symbols": ["Ga", "Ga", "Te", "Te", "Ga", "Ga", "Te", "Te", "Ga", "Ga", "Te", "Te", "Ga", "Ga", "Te", "Te", "Ga", "Ga", "Te", "Te", "Ga", "Ga", "Te", "Te", "Ga", "Ga", "Te", "Te", "Ga", "Ga", "Te", "Te", "Ga", "Ga", "Te", "Te", "Mo", "Mo", "Mo", "Mo", "Mo", "Mo", "Mo", "Si", "Si", "Si", "Si", "Si", "Si", "Si", "Si", "Si", "Si", "Si", "Si", "Si", "Si", "Mo", "Mo", "Mo", "Mo", "Mo", "Mo", "Mo", "Si", "Si", "Si", "Si", "Si", "Si", "Si", "Si", "Si", "Si", "Si", "Si", "Si", "Si", "Mo", "Mo", "Mo", "Mo", "Mo", "Mo", "Mo", "Si", "Si", "Si", "Si", "Si", "Si", "Si", "Si", "Si", "Si", "Si", "Si", "Si", "Si", "Mo", "Mo", "Mo", "Mo", "Mo", "Mo", "Mo", "Si", "Si", "Si", "Si", "Si", "Si", "Si", "Si", "Si", "Si", "Si", "Si", "Si", "Si", "Mo", "Mo", "Mo", "Mo", "Mo", "Mo", "Mo", "Si", "Si", "Si", "Si", "Si", "Si", "Si", "Si", "Si", "Si", "Si", "Si", "Si", "Si"], "positions_A": [[6.605, 4.139, 22.388], [6.562, 4.052, 19.934], [6.58, 6.45, 23.776], [6.404, 6.402, 18.691], [4.665, 7.801, 22.502], [4.636, 7.815, 20.08], [4.718, 10.139, 23.775], [4.964, 10.157, 18.69], [2.706, 11.204, 22.382], [2.802, 11.192, 19.926], [2.613, 13.58, 23.609], [2.624, 13.576, 18.693], [10.732, 4.284, 22.396], [10.691, 4.356, 19.943], [10.645, 6.561, 23.783], [10.521, 6.74, 18.715], [8.566, 7.657, 22.496], [8.435, 7.656, 20.069], [8.714, 10.054, 23.687], [8.721, 10.035, 18.95], [6.713, 11.38, 22.492], [6.801, 11.488, 20.063], [6.65, 13.702, 23.779], [6.723, 13.888, 18.713], [14.869, 4.147, 22.521], [14.913, 4.163, 20.104], [14.809, 6.549, 23.694], [14.805, 6.545, 18.942], [12.695, 7.692, 22.518], [12.7, 7.651, 20.101], [12.905, 10.03, 23.775], [13.038, 9.878, 18.705], [10.859, 11.132, 22.496], [10.918, 10.997, 20.072], [10.774, 13.481, 23.779], [10.678, 13.264, 18.718], [-0.045, -0.022, 15.911], [4.354, 1.555, 15.905], [0.867, 4.472, 15.91], [-2.566, 7.501, 15.906], [8.708, 3.014, 15.929], [5.272, 6.047, 15.912], [1.695, 9.089, 15.913], [7.039, 8.065, 15.915], [-0.919, 9.539, 15.917], [1.747, 1.94, 15.951], [-1.691, 4.975, 15.916], [9.527, 0.48, 15.894], [6.124, 3.537, 15.892], [2.625, 6.499, 15.985], [7.896, 5.556, 15.911], [0.052, 7.049, 15.908], [-3.495, 10.093, 15.972], [-0.9, 2.5, 15.906], [4.285, 8.53, 15.908], [6.917, 1.069, 15.935], [3.483, 4.093, 15.94], [3.919, 9.804, 13.704], [2.177, 0.754, 13.704], [-1.306, 3.771, 13.704], [7.402, 6.787, 13.704], [6.531, 2.262, 13.704], [3.048, 5.279, 13.704], [-0.435, 8.296, 13.704], [4.794, 7.276, 13.729], [-3.043, 8.784, 13.729], [-0.43, 1.243, 13.729], [8.278, 4.259, 13.729], [1.311, 10.292, 13.729], [3.924, 2.751, 13.729], [0.44, 5.768, 13.729], [5.655, 4.791, 13.729], [-2.182, 6.299, 13.729], [6.526, 9.316, 13.729], [9.139, 1.774, 13.729], [2.172, 7.807, 13.729], [4.785, 0.266, 13.729], [1.301, 3.282, 13.729], [1.742, 9.05, 11.48], [0.0, 0.0, 11.48], [8.708, 3.017, 11.48], [5.225, 6.033, 11.48], [4.354, 1.508, 11.48], [0.871, 4.525, 11.48], [-2.612, 7.542, 11.48], [2.618, 6.522, 11.47], [6.972, 8.03, 11.47], [9.584, 0.488, 11.47], [6.101, 3.505, 11.47], [-0.866, 9.538, 11.47], [1.747, 1.997, 11.47], [-1.737, 5.013, 11.47], [3.478, 4.036, 11.47], [7.832, 5.545, 11.47], [4.349, 8.562, 11.47], [6.962, 1.02, 11.47], [-0.005, 7.053, 11.47], [-3.488, 10.07, 11.47], [-0.876, 2.528, 11.47], [-0.435, 8.296, 9.255], [3.919, 9.804, 9.255], [6.531, 2.262, 9.255], [3.048, 5.279, 9.255], [2.177, 0.754, 9.255], [-1.306, 3.771, 9.255], [7.402, 6.787, 9.255], [0.44, 5.768, 9.216], [4.794, 7.276, 9.216], [1.311, 10.292, 9.216], [3.924, 2.751, 9.216], [-3.043, 8.784, 9.216], [-0.43, 1.243, 9.216], [8.278, 4.259, 9.216], [1.301, 3.282, 9.216], [5.655, 4.791, 9.216], [2.172, 7.807, 9.216], [4.785, 0.266, 9.216], [-2.182, 6.299, 9.216], [6.526, 9.316, 9.216], [9.139, 1.774, 9.216], [-2.612, 7.542, 7.087], [1.742, 9.05, 7.087], [4.354, 1.508, 7.087], [0.871, 4.525, 7.087], [0.0, 0.0, 7.087], [8.708, 3.017, 7.087], [5.225, 6.033, 7.087], [-1.737, 5.013, 7.0], [2.618, 6.522, 7.0], [-0.866, 9.538, 7.0], [1.747, 1.997, 7.0], [6.972, 8.03, 7.0], [9.584, 0.488, 7.0], [6.101, 3.505, 7.0], [-0.876, 2.528, 7.0], [3.478, 4.036, 7.0], [-0.005, 7.053, 7.0], [-3.488, 10.07, 7.0], [7.832, 5.545, 7.0], [4.349, 8.562, 7.0], [6.962, 1.02, 7.0]]}, "structure_after_dft": {"cell_A": [[12.192, 0.0, 0.0], [-6.096, 10.558, 0.0], [0.0, 0.0, 30.783]], "symbols": ["Ga", "Ga", "Te", "Te", "Ga", "Ga", "Te", "Te", "Ga", "Ga", "Te", "Te", "Ga", "Ga", "Te", "Te", "Ga", "Ga", "Te", "Te", "Ga", "Ga", "Te", "Te", "Ga", "Ga", "Te", "Te", "Ga", "Ga", "Te", "Te", "Ga", "Ga", "Te", "Te", "Mo", "Mo", "Mo", "Mo", "Mo", "Mo", "Mo", "Si", "Si", "Si", "Si", "Si", "Si", "Si", "Si", "Si", "Si", "Si", "Si", "Si", "Si", "Mo", "Mo", "Mo", "Mo", "Mo", "Mo", "Mo", "Si", "Si", "Si", "Si", "Si", "Si", "Si", "Si", "Si", "Si", "Si", "Si", "Si", "Si", "Mo", "Mo", "Mo", "Mo", "Mo", "Mo", "Mo", "Si", "Si", "Si", "Si", "Si", "Si", "Si", "Si", "Si", "Si", "Si", "Si", "Si", "Si", "Mo", "Mo", "Mo", "Mo", "Mo", "Mo", "Mo", "Si", "Si", "Si", "Si", "Si", "Si", "Si", "Si", "Si", "Si", "Si", "Si", "Si", "Si", "Mo", "Mo", "Mo", "Mo", "Mo", "Mo", "Mo", "Si", "Si", "Si", "Si", "Si", "Si", "Si", "Si", "Si", "Si", "Si", "Si", "Si", "Si"], "positions_A": [[6.596, 4.135, 22.363], [6.531, 4.029, 19.908], [6.565, 6.445, 23.729], [6.288, 6.357, 18.631], [4.655, 7.812, 22.47], [4.624, 7.878, 20.037], [4.754, 10.162, 23.707], [5.037, 10.216, 18.656], [2.734, 11.219, 22.35], [2.852, 11.206, 19.894], [2.61, 13.589, 23.565], [2.609, 13.591, 18.698], [10.722, 4.3, 22.369], [10.65, 4.404, 19.916], [10.636, 6.575, 23.736], [10.445, 6.79, 18.682], [8.546, 7.657, 22.455], [8.316, 7.646, 20.017], [8.722, 10.054, 23.633], [8.734, 10.03, 18.919], [6.758, 11.407, 22.428], [6.868, 11.586, 19.989], [6.65, 13.722, 23.716], [6.699, 14.018, 18.656], [14.862, 4.189, 22.475], [14.92, 4.185, 20.047], [14.802, 6.574, 23.667], [14.784, 6.588, 18.92], [12.691, 7.7, 22.483], [12.643, 7.655, 20.052], [12.919, 10.051, 23.703], [13.114, 9.861, 18.652], [10.854, 11.131, 22.441], [10.965, 10.961, 20.005], [10.752, 13.485, 23.713], [10.648, 13.235, 18.683], [-0.07, -0.029, 15.922], [4.357, 1.581, 15.914], [0.859, 4.456, 15.928], [-2.55, 7.497, 15.921], [8.708, 3.018, 15.925], [5.292, 6.054, 15.93], [1.681, 9.097, 15.926], [7.072, 8.069, 15.924], [-0.93, 9.554, 15.921], [1.72, 1.931, 15.958], [-1.691, 4.975, 15.93], [9.518, 0.467, 15.909], [6.119, 3.534, 15.907], [2.633, 6.455, 16.1], [7.904, 5.558, 15.912], [0.06, 7.04, 15.918], [-3.507, 10.134, 16.092], [-0.911, 2.493, 15.915], [4.252, 8.528, 15.922], [6.912, 1.066, 15.934], [3.497, 4.097, 15.953], [3.919, 9.804, 13.717], [2.177, 0.754, 13.717], [-1.306, 3.771, 13.717], [7.402, 6.787, 13.717], [6.531, 2.262, 13.717], [3.048, 5.279, 13.717], [-0.435, 8.296, 13.717], [4.794, 7.276, 13.746], [-3.043, 8.784, 13.746], [-0.43, 1.243, 13.746], [8.278, 4.259, 13.746], [1.311, 10.292, 13.746], [3.924, 2.751, 13.746], [0.44, 5.768, 13.746], [5.655, 4.791, 13.746], [-2.182, 6.299, 13.746], [6.526, 9.316, 13.746], [9.139, 1.774, 13.746], [2.172, 7.807, 13.746], [4.785, 0.266, 13.746], [1.301, 3.282, 13.746], [1.742, 9.05, 11.489], [0.0, 0.0, 11.489], [8.708, 3.017, 11.489], [5.225, 6.033, 11.489], [4.354, 1.508, 11.489], [0.871, 4.525, 11.489], [-2.612, 7.542, 11.489], [2.618, 6.522, 11.485], [6.972, 8.03, 11.485], [9.584, 0.488, 11.485], [6.101, 3.505, 11.485], [-0.866, 9.538, 11.485], [1.747, 1.997, 11.485], [-1.737, 5.013, 11.485], [3.478, 4.036, 11.485], [7.832, 5.545, 11.485], [4.349, 8.562, 11.485], [6.962, 1.02, 11.485], [-0.005, 7.053, 11.485], [-3.488, 10.07, 11.485], [-0.876, 2.528, 11.485], [-0.435, 8.296, 9.258], [3.919, 9.804, 9.258], [6.531, 2.262, 9.258], [3.048, 5.279, 9.258], [2.177, 0.754, 9.258], [-1.306, 3.771, 9.258], [7.402, 6.787, 9.258], [0.44, 5.768, 9.226], [4.794, 7.276, 9.226], [1.311, 10.292, 9.226], [3.924, 2.751, 9.226], [-3.043, 8.784, 9.226], [-0.43, 1.243, 9.226], [8.278, 4.259, 9.226], [1.301, 3.282, 9.226], [5.655, 4.791, 9.226], [2.172, 7.807, 9.226], [4.785, 0.266, 9.226], [-2.182, 6.299, 9.226], [6.526, 9.316, 9.226], [9.139, 1.774, 9.226], [-2.612, 7.542, 7.097], [1.742, 9.05, 7.097], [4.354, 1.508, 7.097], [0.871, 4.525, 7.097], [0.0, 0.0, 7.097], [8.708, 3.017, 7.097], [5.225, 6.033, 7.097], [-1.737, 5.013, 7.016], [2.618, 6.522, 7.016], [-0.866, 9.538, 7.016], [1.747, 1.997, 7.016], [6.972, 8.03, 7.016], [9.584, 0.488, 7.016], [6.101, 3.505, 7.016], [-0.876, 2.528, 7.016], [3.478, 4.036, 7.016], [-0.005, 7.053, 7.016], [-3.488, 10.07, 7.016], [7.832, 5.545, 7.016], [4.349, 8.562, 7.016], [6.962, 1.02, 7.016]]}}], "notes_on_the_results": {"notes": ["some of the sheet's atoms lie about a bond's length from the contact's, so mixed states may lie in its gap"]}, "run_times": ["starting structure from the learned potential PET-MAD, 2 runs (120 to 141 atoms): 84 to 93 s each on 16 vCPUs (AMD EPYC).", "r²SCAN+rVV10 relaxation in our DFT code, 2 runs (120 to 141 atoms): 577 to 782 s each on 60 vCPUs (AMD EPYC, Intel Xeon).", "r²SCAN+rVV10 single point in our DFT code, 2 runs (120 to 141 atoms): 134 to 167 s each on 60 vCPUs (AMD EPYC, Intel Xeon).", "r²SCAN+rVV10 single points on the whole and its two parts in our DFT code, 2 runs (120 to 141 atoms): 140 to 314 s each on 60 vCPUs (Intel Xeon)."]}